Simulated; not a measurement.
{"material": "amorphous SiO₂/largely crystalline HfO₂ with an oxide layer of 50% Ca and 50% Po", "family": "dipole layers between amorphous silica and largely crystalline hafnia", "design": {"dopant": "Ca", "codopant": "Po", "share": 50}, "added_cations_1e14_per_cm2": {"Ca": 3.63, "Po": 3.63}, "method": "Learned potentials made this structure. NEP89 quenched the two films, and PET-MAD relaxed them, and then, with every mass set to 25 u, melted the middle of the stack at 5000 K, held it at 3200 K for 4.5 ps, cooled it to 1400 K in 9 ps and then to 100 K, and relaxed it. r²SCAN at 500 eV (PAW, Γ point, dipole correction) then relaxed it for up to 12 steps, towards 0.12 eV/Å. Atoms tagged 0 stayed where the potentials put them, and those tagged 2 moved as one body. The undoped stacks' and crystalline oxides' values were calculated beforehand in the DFT code, with the same PAW files. A threshold shift is the vacuum step of a blank, which is the same stack with a layer of HfO₂, less this stack's.", "check_against_measurements": "This method missed its check: for six elements, differences between mean shifts were 0.32 V off, where 0.25 was allowed and predicting no change gives 0.44. That supports a large change's direction, and not its size. The other quantities are unchecked. No measured shift was compared for Ca. No measured shift was compared for Po.", "limits": "There is no silicon channel, gate metal or fixed charge, and the layer was put at the interface by hand. The potentials have no explicit long-range electrostatics. PET-MAD's energies favour large dipoles more than r²SCAN's do, so it probably exaggerates differences between layers. The slab's free faces can set its gap. The melt's height is fixed by an assumed volume for each oxide, which the added thickness mostly repeats.", "note": "This is one small glass. Its step scatters from glass to glass by 0.6 to 1.2 V, depending on the layer, so only the mean of many is a prediction. A state's shares are as the DFT code divides it among the atoms, and another division would give other shares.", "zero_of_the_shifts": "The blank only adds HfO₂ to HfO₂, which should shift nothing, yet its vacuum step lies 0.26 ± 0.05 V from that of the stack with no layer, for an unknown cause. So the zero of these shifts is unsure by about that much, and those from the blank were mostly more negative than the measured ones.", "threshold_shift_of_all_cells_V": {"mean": -0.968, "standard_error": 0.074, "cells": 127, "mean_from_the_stack_with_no_layer": -0.707}, "r2SCAN": {"vacuum_step_hafnia_less_silica_eV": -1.516, "slab_gap_eV": 3.136, "highest_filled_state_shares": {"O": 0.94, "Si": 0.04, "Hf": 0.0, "Po": 0.0, "Ca": 0.01}, "lowest_empty_state_shares": {"O": 0.48, "Si": 0.01, "Hf": 0.03, "Po": 0.48, "Ca": 0.0}, "threshold_shift_V": 0.226, "largest_force_left_eV_per_angstrom": 0.086, "dopants": {"Ca": {"effective_coordination_number": 4.07, "oxygen_bond_angstrom": 2.328, "share_of_its_oxygens_on_Si": 0.56, "share_of_its_oxygens_on_Hf": 0.5}, "Po": {"effective_coordination_number": 3.95, "oxygen_bond_angstrom": 2.107, "share_of_its_oxygens_on_Si": 0.25, "share_of_its_oxygens_on_Hf": 0.75}}, "Si_O_Si_bridges": 42, "oxygens_on_one_Si": 12, "O_O_bonds": 0}, "structure_from_the_learned_potentials": {"cell_angstrom": [10.5, 10.5, 29.0], "elements": "O O O Si O Si Si Si Si O O O Si O O Si O O Si O Si O O Si O Si O Si O Si O O O O O Si O O Si O Si O O O O O O Si O O O O O O O Si O Si Si Si Si O Si O O O O O Si O O O O Hf O Hf Hf O O O O O O O O O Hf Hf O O O Hf O Hf O O O O Hf O Hf O O O Hf O Hf Hf O O O O Hf Hf Hf O Hf Hf O Hf O O O Hf Hf Hf O O O Hf O Hf O O O O O O O O Hf O O O Po Ca O Po O O O O Ca O O O O Ca O O Po Ca Po O", "tags": "10100111100101111100001100001000111111010101001000010001111010110101010022122122122221112121112222212211211121221221111211112212122111212111122211111111111111111111", "positions_angstrom": [[2.735, 5.21, 10.092], [8.64, 5.703, 7.455], [2.407, 9.889, 9.097], [5.654, 4.928, 6.645], [6.681, 10.021, 8.754], [6.136, 1.024, 9.03], [7.206, 7.946, 15.24], [3.045, 6.795, 13.506], [1.55, 4.747, 9.137], [6.353, 4.644, 8.091], [8.553, 8.902, 7.336], [0.952, 2.649, 12.206], [1.719, 0.686, 8.436], [4.592, 0.941, 12.68], [8.767, 7.442, 12.435], [9.412, 0.104, 11.015], [4.906, 1.186, 10.077], [9.452, 1.798, 10.758], [2.967, 1.622, 5.867], [2.766, 3.223, 5.556], [8.082, 9.222, 8.834], [2.188, 3.916, 7.924], [8.108, 7.866, 9.658], [0.466, 2.51, 10.695], [8.873, 7.211, 5.308], [7.969, 4.474, 8.302], [9.904, 9.843, 5.296], [2.728, 4.519, 6.509], [8.513, 8.068, 16.152], [0.227, 0.651, 5.837], [0.451, 7.987, 6.677], [4.494, 1.259, 5.373], [6.316, 2.842, 11.585], [9.334, 10.088, 9.497], [8.167, 4.287, 9.894], [2.71, 8.301, 9.324], [1.381, 1.62, 9.713], [6.272, 8.145, 11.622], [8.563, 2.838, 5.914], [2.798, 5.419, 12.681], [8.208, 5.837, 5.884], [7.382, 1.854, 9.614], [2.876, 1.287, 7.461], [3.851, 3.272, 11.452], [8.455, 3.114, 7.528], [5.592, 3.574, 5.78], [1.458, 3.304, 17.805], [9.53, 8.482, 6.123], [0.432, 0.506, 7.452], [6.58, 5.996, 5.837], [1.726, 0.815, 5.174], [0.205, 10.316, 11.874], [4.114, 5.325, 6.771], [0.811, 6.047, 8.463], [7.326, 1.817, 5.498], [7.651, 8.578, 12.352], [2.606, 8.359, 16.277], [3.623, 4.855, 11.403], [4.882, 7.475, 11.271], [1.43, 6.865, 7.211], [4.904, 1.995, 11.528], [1.761, 5.754, 6.06], [7.766, 2.92, 10.801], [0.4, 3.979, 9.975], [8.563, 4.352, 5.228], [4.946, 5.834, 11.252], [5.712, 1.647, 7.612], [1.615, 7.903, 10.428], [5.797, 2.002, 6.041], [8.082, 10.09, 11.822], [2.737, 7.598, 7.842], [9.898, 2.016, 5.533], [8.239, 3.183, 22.012], [9.713, 10.182, 23.397], [9.624, 4.2, 14.303], [9.714, 3.182, 23.397], [1.875, 8.432, 22.294], [1.408, 5.582, 15.541], [0.509, 4.93, 23.764], [2.988, 6.682, 22.009], [9.722, 1.86, 19.001], [5.71, 6.684, 21.815], [8.568, 1.433, 23.825], [3.316, 4.932, 23.823], [8.237, 6.685, 22.013], [3.954, 9.724, 18.999], [0.438, 3.932, 16.216], [5.872, 2.956, 16.091], [0.508, 8.433, 23.767], [6.788, 10.364, 18.075], [5.708, 10.182, 21.816], [8.31, 1.337, 17.387], [7.157, 3.192, 17.945], [0.348, 6.537, 19.686], [0.462, 3.181, 21.809], [5.757, 1.432, 23.772], [2.991, 3.182, 22.008], [8.568, 8.434, 23.826], [4.462, 3.181, 23.399], [1.613, 1.475, 20.124], [7.126, 1.433, 22.301], [3.315, 1.433, 23.822], [7.133, 8.908, 13.92], [6.579, 3.663, 14.373], [7.127, 4.933, 22.299], [1.474, 10.211, 17.93], [5.801, 3.202, 19.679], [2.633, 8.466, 18.323], [0.459, 10.181, 21.81], [9.184, 9.986, 17.87], [0.46, 6.683, 21.81], [8.569, 4.935, 23.824], [7.689, 8.517, 18.011], [7.124, 8.434, 22.302], [1.878, 4.93, 22.294], [4.672, 1.77, 19.002], [4.99, 6.507, 16.426], [0.692, 3.28, 19.648], [7.027, 5.005, 20.134], [4.459, 10.182, 23.4], [1.651, 5.006, 20.197], [4.399, 1.743, 15.897], [9.729, 4.711, 19.562], [5.466, 6.432, 19.707], [1.876, 1.433, 22.293], [9.713, 6.683, 23.396], [1.567, 8.248, 20.115], [5.757, 4.932, 23.769], [9.007, 7.161, 18.96], [4.46, 6.681, 23.399], [5.712, 3.181, 21.815], [5.628, 10.462, 19.659], [6.584, 8.454, 19.95], [3.974, 6.519, 14.761], [3.315, 8.432, 23.821], [5.032, 4.613, 16.8], [0.508, 1.433, 23.764], [6.912, 1.509, 20.271], [6.668, 6.529, 17.971], [8.572, 3.411, 12.199], [8.22, 5.197, 18.346], [2.987, 10.182, 22.009], [8.237, 10.183, 22.013], [5.756, 8.432, 23.774], [10.129, 2.195, 13.812], [5.449, 0.146, 14.638], [1.706, 7.697, 13.742], [0.846, 7.476, 15.756], [4.149, 7.061, 18.253], [4.214, 8.136, 9.95], [6.775, 6.392, 15.015], [9.344, 4.984, 16.813], [9.942, 7.092, 10.51], [1.271, 2.676, 14.81], [9.646, 2.185, 16.166], [3.859, 7.863, 12.508], [1.111, 6.981, 17.91], [2.955, 1.475, 17.613], [4.526, 4.737, 19.778], [7.098, 1.308, 15.829], [0.131, 10.493, 19.421], [2.198, 9.516, 12.031], [7.826, 4.928, 13.499], [6.0, 8.461, 16.245]]}, "structure_after_r2SCAN": {"cell_angstrom": [10.5, 10.5, 29.0], "elements": "O O O Si O Si Si Si Si O O O Si O O Si O O Si O Si O O Si O Si O Si O Si O O O O O Si O O Si O Si O O O O O O Si O O O O O O O Si O Si Si Si Si O Si O O O O O Si O O O O Hf O Hf Hf O O O O O O O O O Hf Hf O O O Hf O Hf O O O O Hf O Hf O O O Hf O Hf Hf O O O O Hf Hf Hf O Hf Hf O Hf O O O Hf Hf Hf O O O Hf O Hf O O O O O O O O Hf O O O Po Ca O Po O O O O Ca O O O O Ca O O Po Ca Po O", "tags": "10100111100101111100001100001000111111010101001000010001111010110101010022122122122221112121112222212211211121221221111211112212122111212111122211111111111111111111", "positions_angstrom": [[2.714, 5.171, 10.166], [8.64, 5.703, 7.455], [2.418, 9.905, 9.111], [5.654, 4.928, 6.645], [6.681, 10.021, 8.754], [6.175, 1.055, 9.041], [7.294, 8.397, 15.257], [3.12, 7.0, 13.505], [1.563, 4.756, 9.143], [6.353, 4.644, 8.091], [8.553, 8.902, 7.336], [0.962, 2.716, 12.201], [1.719, 0.686, 8.436], [4.59, 1.018, 12.758], [8.77, 7.592, 12.5], [9.399, 0.171, 10.955], [4.971, 1.232, 10.138], [9.418, 1.896, 10.847], [2.967, 1.622, 5.867], [2.766, 3.223, 5.556], [8.082, 9.222, 8.834], [2.188, 3.916, 7.924], [8.174, 7.907, 9.71], [0.47, 2.548, 10.698], [8.873, 7.211, 5.308], [7.969, 4.474, 8.302], [9.904, 9.843, 5.296], [2.728, 4.519, 6.509], [8.577, 8.684, 16.18], [0.227, 0.651, 5.837], [0.451, 7.987, 6.677], [4.494, 1.259, 5.373], [6.487, 2.721, 11.744], [9.292, 10.197, 9.432], [8.171, 4.323, 9.894], [2.753, 8.318, 9.308], [1.339, 1.605, 9.724], [6.313, 8.187, 11.655], [8.563, 2.838, 5.914], [2.898, 5.567, 12.75], [8.208, 5.837, 5.884], [7.395, 1.927, 9.615], [2.876, 1.287, 7.461], [4.027, 3.377, 11.535], [8.455, 3.114, 7.528], [5.592, 3.574, 5.78], [1.556, 3.905, 17.823], [9.53, 8.482, 6.123], [0.432, 0.506, 7.452], [6.58, 5.996, 5.837], [1.726, 0.815, 5.174], [0.194, 10.309, 11.77], [4.114, 5.325, 6.771], [0.811, 6.047, 8.463], [7.326, 1.817, 5.498], [7.659, 8.745, 12.351], [2.791, 8.866, 16.246], [3.671, 4.934, 11.459], [4.924, 7.558, 11.226], [1.43, 6.865, 7.211], [4.998, 2.032, 11.596], [1.761, 5.754, 6.06], [7.848, 2.962, 10.84], [0.387, 3.983, 9.939], [8.563, 4.352, 5.228], [4.982, 5.919, 11.233], [5.712, 1.647, 7.612], [1.693, 7.911, 10.437], [5.797, 2.002, 6.041], [8.046, 10.204, 11.717], [2.737, 7.598, 7.842], [9.898, 2.016, 5.533], [8.386, 3.895, 22.03], [9.86, 10.894, 23.415], [9.458, 4.729, 14.328], [9.862, 3.894, 23.415], [2.022, 9.144, 22.312], [1.582, 6.092, 15.657], [0.656, 5.642, 23.782], [3.136, 7.394, 22.027], [9.856, 2.518, 19.093], [5.856, 7.396, 21.833], [8.714, 2.145, 23.843], [3.463, 5.644, 23.841], [8.384, 7.397, 22.031], [4.064, 10.442, 18.957], [0.495, 4.484, 16.253], [5.897, 3.519, 16.115], [0.655, 9.145, 23.786], [6.85, 10.982, 18.041], [5.855, 10.894, 21.834], [8.392, 2.008, 17.514], [7.324, 3.882, 17.985], [0.472, 7.215, 19.715], [0.609, 3.893, 21.827], [5.904, 2.144, 23.79], [3.138, 3.894, 22.027], [8.715, 9.146, 23.844], [4.609, 3.893, 23.417], [1.787, 2.164, 20.134], [7.273, 2.145, 22.319], [3.462, 2.145, 23.84], [7.218, 9.251, 13.875], [6.396, 4.167, 14.315], [7.274, 5.645, 22.317], [1.566, 10.84, 17.905], [5.944, 3.912, 19.702], [2.758, 9.136, 18.303], [0.606, 10.893, 21.828], [9.277, 10.644, 18.007], [0.607, 7.395, 21.828], [8.716, 5.647, 23.842], [7.836, 9.165, 18.054], [7.271, 9.146, 22.32], [2.025, 5.642, 22.312], [4.839, 2.469, 19.014], [5.033, 7.06, 16.466], [0.82, 3.963, 19.678], [7.178, 5.706, 20.151], [4.606, 10.894, 23.418], [1.782, 5.698, 20.207], [4.465, 2.264, 15.963], [9.864, 5.388, 19.554], [5.61, 7.121, 19.74], [2.023, 2.144, 22.311], [9.86, 7.395, 23.415], [1.706, 8.954, 20.11], [5.904, 5.643, 23.787], [9.13, 7.829, 19.002], [4.607, 7.393, 23.417], [5.859, 3.893, 21.833], [5.753, 11.149, 19.665], [6.71, 9.151, 19.972], [4.093, 6.856, 14.755], [3.462, 9.144, 23.839], [5.15, 5.188, 16.937], [0.655, 2.145, 23.783], [7.063, 2.187, 20.261], [6.783, 7.19, 17.984], [8.62, 3.714, 12.215], [8.342, 5.852, 18.339], [3.134, 10.894, 22.028], [8.384, 10.895, 22.031], [5.903, 9.144, 23.792], [10.095, 2.757, 13.841], [5.534, 0.598, 14.797], [1.803, 7.954, 13.73], [1.022, 7.969, 15.77], [4.261, 7.713, 18.297], [4.286, 8.178, 9.875], [6.946, 6.817, 15.068], [9.499, 5.676, 16.819], [10.018, 7.192, 10.575], [1.241, 3.415, 14.692], [9.756, 2.742, 16.265], [3.884, 7.994, 12.412], [1.212, 7.664, 17.926], [3.074, 2.085, 17.742], [4.674, 5.438, 19.86], [7.208, 1.97, 15.903], [0.3, 11.163, 19.46], [2.245, 9.664, 11.974], [7.714, 5.332, 13.401], [6.027, 8.97, 16.143]]}, "run_times": ["melt and quench of 2 cells with the learned potential PET-MAD, 64 runs (164 atoms): 1,978 to 8,835 s each on 4 vCPUs (AMD EPYC, Intel Xeon).", "r²SCAN relaxation, 127 runs (164 atoms): 495 to 2,556 s each on 16 vCPUs (AMD EPYC, Intel Xeon).", "HSE06 single point, 4 runs (164 atoms): 1,406 to 2,789 s each on 16 vCPUs (Intel Xeon)."]}